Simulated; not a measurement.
{"material": "amorphous SiO₂/largely crystalline HfO₂ with an oxide layer of 50% Eu and 50% La", "family": "dipole layers between amorphous silica and largely crystalline hafnia", "design": {"dopant": "La", "codopant": "Eu", "share": 50}, "added_cations_1e14_per_cm2": {"Eu": 3.63, "La": 3.63}, "method": "Learned potentials made this structure. NEP89 quenched the two films, and PET-MAD relaxed them, and then, with every mass set to 25 u, melted the middle of the stack at 5000 K, held it at 3200 K for 4.5 ps, cooled it to 1400 K in 9 ps and then to 100 K, and relaxed it. r²SCAN in VASP at 420 eV (PAW, Γ point, dipole correction) then relaxed it for up to 12 steps, towards 0.12 eV/Å. Atoms tagged 0 stayed where the potentials put them, and those tagged 2 moved as one body. A threshold shift is the vacuum step of a blank, which is the same stack with a layer of HfO₂, less this stack's. The learned potential is poor for open 4f shells, so it melted Y in place of Eu, and only the DFT relaxation tells the two apart. There Eu is trivalent, with its 4f electrons held in the core, so their levels are left out of the gap. Our DFT code has no PAW file of Eu, Gd or Yb with 4f in the core, so VASP calculated these cells. The undoped ones are our DFT code's.", "check_against_measurements": "This method missed its check: for six elements, differences between mean shifts were 0.32 V off, where 0.25 was allowed and predicting no change gives 0.44. That supports a large change's direction, and not its size. The other quantities are unchecked. No measured shift was compared for Eu.", "limits": "There is no silicon channel, gate metal or fixed charge, and the layer was put at the interface by hand. The potentials have no explicit long-range electrostatics. PET-MAD's energies favour large dipoles more than r²SCAN's do, so it probably exaggerates differences between layers. The slab's free faces can set its gap. The melt's height is fixed by an assumed volume for each oxide, which the added thickness mostly repeats.", "note": "This is one small glass. Its step scatters from glass to glass by 0.6 to 1.2 V, depending on the layer, so only the mean of many is a prediction. A state's shares are of its weight inside VASP's PAW spheres, and another division would give other shares.", "zero_of_the_shifts": "The blank only adds HfO₂ to HfO₂, which should shift nothing, yet its vacuum step lies 0.26 ± 0.05 V from that of the stack with no layer, for an unknown cause. So the zero of these shifts is unsure by about that much, and those from the blank were mostly more negative than the measured ones.", "threshold_shift_of_all_cells_V": {"mean": -0.536, "standard_error": 0.068, "cells": 127, "mean_from_the_stack_with_no_layer": -0.275}, "r2SCAN": {"vacuum_step_hafnia_less_silica_eV": -1.894, "slab_gap_eV": 4.036, "highest_filled_state_shares": {"O": 0.93, "Si": 0.0, "Hf": 0.04, "Eu": 0.02, "La": 0.01}, "lowest_empty_state_shares": {"O": 0.17, "Si": 0.0, "Hf": 0.82, "Eu": 0.01, "La": 0.0}, "threshold_shift_V": 0.896, "largest_force_left_eV_per_angstrom": 0.455, "dopants": {"Eu": {"effective_coordination_number": 4.74, "oxygen_bond_angstrom": 2.276, "share_of_its_oxygens_on_Si": 0.38, "share_of_its_oxygens_on_Hf": 0.62}, "La": {"effective_coordination_number": 4.91, "oxygen_bond_angstrom": 2.408, "share_of_its_oxygens_on_Si": 0.47, "share_of_its_oxygens_on_Hf": 0.53}}, "Si_O_Si_bridges": 42, "oxygens_on_one_Si": 13, "O_O_bonds": 0}, "structure_from_the_learned_potentials": {"cell_angstrom": [10.5, 10.5, 30.0], "elements": "O O Si Si Si Si O Si O O O Si O O O O O O O O Si Si Si Si O O O O O O O Si O O O O O O Si O Si O O O Si Si Si Si O O Si Si Si O O O Si O O O O O O Si Si Si O O O O O O Hf O O O Hf O Hf O O Hf Hf O Hf O O O O Hf O Hf Hf O O O O O O O O O O O O O O O O Hf O O Hf Hf O Hf O O O O Hf Hf Hf O Hf Hf Hf Hf O O O O O O Hf O O O O Hf Hf O O Hf Eu O O O O O La O La O La O O La Eu O Eu O Eu O", "tags": "01000011111001110101001001000010001001101101101111101111101100010011000011211122222122212221112211222121211111121222211212121221121122211211212111111111111111111111", "positions_angstrom": [[1.488, 1.186, 7.191], [3.619, 1.681, 9.667], [5.208, 3.607, 6.536], [2.001, 6.512, 8.756], [0.108, 1.765, 7.886], [2.524, 10.424, 6.966], [0.22, 3.715, 11.456], [9.735, 10.267, 12.258], [2.98, 4.083, 10.669], [4.682, 2.421, 11.985], [7.15, 2.027, 12.493], [10.142, 4.735, 8.186], [2.964, 9.984, 8.484], [10.055, 1.293, 11.919], [4.336, 9.84, 10.705], [9.454, 9.389, 10.937], [0.076, 7.246, 5.392], [2.858, 9.518, 17.314], [6.92, 10.474, 6.404], [5.813, 10.292, 13.25], [5.449, 0.636, 6.738], [6.545, 5.991, 6.677], [3.43, 5.614, 11.0], [3.738, 6.014, 6.4], [5.057, 3.62, 8.152], [6.245, 3.633, 10.32], [7.717, 6.801, 5.921], [5.443, 2.107, 6.059], [2.614, 6.814, 5.568], [1.752, 9.341, 6.034], [2.438, 6.729, 10.304], [5.653, 4.68, 9.215], [9.348, 0.839, 7.377], [1.266, 7.563, 7.76], [7.337, 7.847, 10.695], [9.539, 5.99, 7.365], [3.376, 6.123, 7.985], [5.375, 6.584, 14.405], [9.466, 4.729, 11.127], [9.103, 8.836, 6.507], [7.012, 0.422, 12.443], [0.351, 1.822, 9.502], [10.342, 3.314, 7.406], [8.406, 10.377, 13.253], [6.264, 3.276, 11.936], [9.23, 7.217, 6.321], [3.426, 2.562, 10.978], [3.215, 0.089, 16.174], [4.883, 5.71, 10.282], [9.214, 4.588, 9.509], [0.568, 2.193, 11.073], [4.172, 0.146, 9.363], [3.858, 6.781, 13.876], [8.077, 4.361, 11.841], [9.859, 6.156, 11.824], [2.369, 10.275, 14.797], [0.753, 9.8, 14.761], [7.96, 9.428, 8.601], [2.078, 1.852, 11.667], [7.164, 0.001, 10.889], [6.523, 4.466, 6.11], [3.907, 4.44, 5.972], [3.986, 0.092, 6.218], [7.941, 9.228, 10.214], [1.427, 7.761, 6.144], [8.323, 10.082, 7.175], [3.433, 5.809, 12.595], [3.499, 8.245, 13.368], [5.176, 6.732, 6.21], [1.083, 5.178, 8.796], [6.45, 5.825, 8.328], [5.37, 0.556, 8.357], [7.46, 1.576, 20.552], [5.581, 5.993, 20.731], [7.487, 4.199, 22.786], [9.243, 7.568, 20.884], [3.709, 6.992, 20.447], [7.785, 5.318, 19.325], [7.488, 7.98, 24.165], [0.492, 6.733, 22.583], [3.988, 4.204, 22.795], [5.738, 5.315, 23.069], [3.986, 7.982, 24.17], [9.239, 0.28, 20.89], [5.738, 0.071, 23.077], [0.488, 4.203, 22.795], [9.237, 1.434, 24.557], [9.063, 2.944, 20.592], [2.236, 1.438, 24.565], [3.987, 2.734, 24.189], [5.738, 1.436, 24.555], [0.524, 6.967, 20.402], [7.478, 6.965, 20.429], [2.909, 6.173, 18.711], [2.238, 9.131, 24.602], [2.237, 3.883, 24.608], [2.21, 5.543, 20.987], [6.51, 2.209, 15.582], [9.234, 3.879, 24.607], [0.49, 9.457, 22.785], [3.98, 1.485, 22.602], [2.931, 1.65, 16.554], [2.236, 6.688, 24.548], [5.75, 0.469, 20.993], [7.486, 1.481, 22.6], [4.013, 3.593, 18.801], [2.814, 6.324, 15.094], [7.83, 9.854, 17.001], [6.73, 3.495, 17.798], [5.746, 4.652, 19.036], [0.665, 0.467, 18.728], [3.976, 6.733, 22.584], [2.14, 9.498, 19.25], [0.489, 7.981, 24.17], [5.74, 9.127, 24.597], [2.238, 0.077, 23.083], [7.488, 9.454, 22.779], [2.127, 8.155, 20.847], [7.222, 8.528, 19.339], [3.986, 9.458, 22.785], [5.022, 2.206, 16.901], [0.487, 2.734, 24.189], [4.22, 1.865, 20.359], [9.239, 6.684, 24.537], [0.474, 1.647, 20.431], [9.238, 5.314, 23.069], [2.237, 5.321, 23.074], [1.875, 4.367, 19.241], [8.195, 1.468, 18.68], [5.741, 3.88, 24.608], [1.858, 4.285, 17.136], [2.274, 0.335, 20.81], [5.736, 6.686, 24.535], [0.489, 1.486, 22.602], [7.487, 2.732, 24.185], [5.314, 6.053, 17.619], [2.239, 2.796, 20.518], [9.236, 9.124, 24.595], [0.073, 5.343, 19.37], [3.462, 5.459, 16.77], [9.239, 0.071, 23.078], [4.151, 8.642, 19.461], [7.486, 6.727, 22.581], [8.828, 3.535, 18.599], [3.8, 10.187, 12.713], [0.481, 9.684, 13.121], [0.467, 8.377, 18.927], [10.5, 0.567, 15.474], [4.82, 0.162, 16.004], [4.493, 3.951, 16.025], [0.129, 6.495, 13.995], [0.349, 2.941, 18.815], [7.176, 6.472, 12.451], [4.783, 1.022, 18.613], [6.708, 4.662, 15.293], [5.983, 4.384, 13.08], [5.94, 3.029, 20.498], [5.626, 9.151, 17.738], [8.239, 0.982, 15.725], [0.372, 8.36, 15.293], [9.139, 9.707, 18.792], [9.269, 2.999, 16.642], [0.828, 2.247, 16.837], [8.521, 6.057, 14.441]]}, "structure_after_r2SCAN": {"cell_angstrom": [10.5, 10.5, 30.0], "elements": "O O Si Si Si Si O Si O O O Si O O O O O O O O Si Si Si Si O O O O O O O Si O O O O O O Si O Si O O O Si Si Si Si O O Si Si Si O O O Si O O O O O O Si Si Si O O O O O O Hf O O O Hf O Hf O O Hf Hf O Hf O O O O Hf O Hf Hf O O O O O O O O O O O O O O O O Hf O O Hf Hf O Hf O O O O Hf Hf Hf O Hf Hf Hf Hf O O O O O O Hf O O O O Hf Hf O O Hf Eu O O O O O La O La O La O O La Eu O Eu O Eu O", "tags": "01000011111001110101001001000010001001101101101111101111101100010011000011211122222122212221112211222121211111121222211212121221121122211211212111111111111111111111", "positions_angstrom": [[1.488, 1.186, 7.191], [3.616, 1.71, 9.622], [5.208, 3.607, 6.536], [2.001, 6.512, 8.756], [0.108, 1.765, 7.886], [2.524, 10.424, 6.966], [0.004, 3.428, 11.553], [9.664, 9.945, 12.153], [2.999, 4.11, 10.765], [4.749, 2.361, 11.942], [7.217, 1.981, 12.404], [10.142, 4.735, 8.186], [2.964, 9.984, 8.484], [10.379, 0.847, 11.95], [4.265, 9.928, 10.778], [9.354, 9.198, 10.791], [0.076, 7.246, 5.392], [2.303, 9.537, 17.068], [6.92, 10.474, 6.404], [5.862, 10.387, 13.276], [5.449, 0.636, 6.738], [6.545, 5.991, 6.677], [3.451, 5.657, 11.002], [3.738, 6.014, 6.4], [5.057, 3.62, 8.152], [6.23, 3.592, 10.265], [7.717, 6.801, 5.921], [5.443, 2.107, 6.059], [2.614, 6.814, 5.568], [1.752, 9.341, 6.034], [2.442, 6.743, 10.296], [5.653, 4.68, 9.215], [9.348, 0.839, 7.377], [1.266, 7.563, 7.76], [7.144, 7.793, 10.662], [9.539, 5.99, 7.365], [3.376, 6.123, 7.985], [5.195, 6.681, 14.53], [9.391, 4.584, 11.165], [9.103, 8.836, 6.507], [6.933, 0.406, 12.219], [0.346, 1.745, 9.511], [10.342, 3.314, 7.406], [8.267, 10.226, 12.964], [6.405, 3.317, 11.885], [9.23, 7.217, 6.321], [3.482, 2.572, 10.958], [2.572, 0.143, 15.951], [4.905, 5.712, 10.282], [9.234, 4.55, 9.531], [0.595, 2.003, 11.094], [4.172, 0.146, 9.363], [3.716, 6.908, 13.914], [7.939, 4.258, 11.803], [9.792, 5.959, 11.925], [1.664, 10.282, 14.636], [0.166, 9.575, 14.789], [7.96, 9.428, 8.601], [2.143, 1.848, 11.664], [7.021, -0.052, 10.705], [6.523, 4.466, 6.11], [3.907, 4.44, 5.972], [3.986, 0.092, 6.218], [7.82, 9.122, 10.148], [1.427, 7.761, 6.144], [8.323, 10.082, 7.175], [3.518, 5.998, 12.56], [3.446, 8.432, 13.533], [5.176, 6.732, 6.21], [1.083, 5.178, 8.796], [6.45, 5.825, 8.328], [5.37, 0.556, 8.357], [6.777, 1.435, 20.114], [4.866, 5.851, 20.488], [6.731, 4.075, 22.382], [8.519, 7.427, 20.397], [2.991, 6.834, 20.025], [7.07, 5.323, 19.026], [6.732, 7.856, 23.761], [-0.264, 6.609, 22.18], [3.231, 4.081, 22.392], [4.982, 5.191, 22.666], [3.229, 7.859, 23.767], [8.486, 0.156, 20.51], [4.982, -0.053, 22.674], [-0.269, 4.08, 22.392], [8.481, 1.31, 24.154], [8.29, 2.843, 20.256], [1.48, 1.315, 24.162], [3.231, 2.611, 23.785], [4.981, 1.312, 24.152], [-0.179, 6.814, 19.977], [6.692, 6.959, 20.095], [1.951, 6.158, 18.37], [1.481, 9.007, 24.198], [1.481, 3.759, 24.205], [1.454, 5.365, 20.6], [5.978, 2.162, 15.378], [8.478, 3.755, 24.203], [-0.266, 9.334, 22.382], [3.224, 1.362, 22.199], [2.284, 1.699, 16.307], [1.48, 6.564, 24.145], [5.02, 0.371, 20.622], [6.73, 1.357, 22.196], [3.261, 3.742, 18.516], [2.538, 6.401, 14.978], [6.973, 9.48, 16.556], [6.096, 3.415, 17.62], [5.091, 4.52, 18.876], [-0.017, 0.304, 18.376], [3.219, 6.61, 22.181], [1.439, 9.34, 18.923], [-0.267, 7.857, 23.766], [4.983, 9.003, 24.193], [1.481, -0.047, 22.679], [6.731, 9.33, 22.375], [1.419, 7.972, 20.492], [6.401, 8.466, 18.947], [3.229, 9.334, 22.382], [4.446, 2.179, 16.608], [-0.269, 2.61, 23.786], [3.532, 1.768, 20.051], [8.482, 6.56, 24.134], [-0.232, 1.458, 20.04], [8.481, 5.191, 22.666], [1.481, 5.197, 22.67], [1.147, 4.207, 18.881], [7.59, 1.315, 18.282], [4.984, 3.757, 24.204], [1.17, 4.228, 16.746], [1.48, 0.158, 20.483], [4.979, 6.563, 24.132], [-0.267, 1.362, 22.199], [6.731, 2.608, 23.782], [4.527, 6.118, 17.658], [1.54, 2.613, 20.116], [8.48, 9.0, 24.192], [-0.74, 5.138, 19.011], [2.846, 5.343, 16.631], [8.483, -0.053, 22.675], [3.443, 8.503, 19.122], [6.729, 6.604, 22.178], [8.235, 3.625, 18.359], [3.715, 10.411, 12.831], [-0.024, 9.051, 13.211], [-0.208, 8.234, 18.567], [9.709, 0.309, 15.298], [4.146, 0.194, 15.562], [4.022, 3.975, 15.844], [-0.173, 6.374, 14.183], [-0.341, 2.788, 18.482], [6.956, 6.447, 12.445], [4.11, 1.084, 18.292], [6.427, 4.553, 15.284], [5.884, 4.367, 13.027], [5.197, 2.931, 20.22], [4.864, 8.66, 17.195], [7.338, 0.499, 15.133], [-0.032, 8.221, 15.563], [8.4, 9.539, 18.347], [8.618, 3.371, 16.384], [0.043, 2.19, 16.427], [8.177, 6.039, 14.393]]}, "run_times": ["melt and quench of 2 cells with the learned potential PET-MAD, 64 runs (164 atoms): 2,066 to 4,894 s each on 4 vCPUs (AMD EPYC, Intel Xeon).", "r²SCAN relaxation in VASP, 127 runs (164 atoms): 2,316 to 6,812 s each on 16 vCPUs (AMD EPYC, Intel Xeon).", "HSE06 single point in VASP, 4 runs (164 atoms): 1,960 to 2,099 s each on 16 vCPUs (AMD EPYC)."]}